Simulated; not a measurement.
{"formula": "Ag2GaBO4", "space_group": "I-4", "property": "relaxed structure and formation energy", "method": {"name": "r²SCAN", "program": "dft", "known_error": "On oxides and halides in our tests, it missed measured formation enthalpies by 0.07 eV per atom and volumes by 1% on average. Its competing phases and elements may have used one too. Put on one zero, their energies agreed within 0.13 meV per atom in nine of ten, but about one magnetic run in fifty ended in another state."}, "notes": ["A learned potential took the relaxation's first steps, and DFT finished it. No distortion of lower symmetry was looked for, except any that an order of spins or orbitals brings, so the crystal may be unstable against one.", "The hull is built from a list of measured and predicted phases of these elements, in the same method. Most of those were relaxed by a learned potential and then loosely by DFT, which in a few left the potential's cell as it was.", "In our tests the cohesive energies of 22 transition metals missed by 0.4 eV per atom on average, and a compound carries its elements' errors in proportion.", "A label such as Ag1 counts that element's sites, in the structure's order.", "Our list of phases has no other structure of this formula, so none was compared.", "r²SCAN puts Cu's and Ag's filled d levels too high, so such a compound's gap is typically 0.8 to 1.5 eV too narrow, and can close."], "values": {"formation_energy_eV_per_atom": -1.476, "energy_above_hull_meV_per_atom": 77, "cohesive_energy_eV_per_atom": 4.74, "band_gap_eV": 0.91, "gap_is_direct": false, "least_direct_gap_eV": 1.25, "density_g_per_cm3": 6.65, "volume_Å3_per_atom": 11.24, "magnetic_order": "none", "dimensions_of_bonding": 3, "is_polar": false, "nearest_neighbours_Å": {"B–O": 1.49, "Ga–O": 1.85, "Ag–O": 2.35}, "neighbours": {"Ag1": "4 O at 2.35 Å and 4 Ag at 3.08 Å [AgO₄ tetrahedron, angles 101 to 127°]", "Ag2": "4 O at 2.44 Å, 4 Ag at 3.08 Å and 4 Ga at 3.08 Å", "Ga": "4 O at 1.85 Å [GaO₄ tetrahedron]", "B": "4 O at 1.49 Å", "O": "1 B at 1.49 Å, 1 Ga at 1.85 Å (B–O–Ga 135°) and 2 Ag at 2.35 and 2.44 Å"}, "lowest_mixture_of_other_formulas": [{"formula": "AgGaO2", "space_group": "P6_3/mmc", "share_of_atoms": 0.5, "formation_energy_eV_per_atom": -1.423, "structure_is_from": "the Materials Project"}, {"formula": "Ag3B5O9", "space_group": "P2_12_12_1", "share_of_atoms": 0.354, "formation_energy_eV_per_atom": -1.956, "structure_is_from": "the Materials Project"}, {"formula": "Ag3BO3", "space_group": "R-3c", "share_of_atoms": 0.146, "formation_energy_eV_per_atom": -1.028, "structure_is_from": "the Materials Project"}], "energy_above_that_mixture_meV_per_atom": 77}, "structure": {"cell": {"a": 4.894, "c": 7.507}, "sites": [["Ag", "2a", 0, 0, 0], ["Ag", "2c", 0, 0.5, 0.25], ["Ga", "2b", 0, 0, 0.5], ["B", "2d", 0, 0.5, 0.75], ["O", "8g", 0.1277, 0.2842, 0.6385]], "relaxed_in": "r²SCAN", "before_relaxation": {"source": "a calculated one from the Alexandria database", "space_group": "I-4", "cell": {"a": 4.948, "c": 7.624}, "sites": [["Ag", "2a", 0, 0, 0], ["Ag", "2c", 0, 0.5, 0.25], ["Ga", "2b", 0, 0, 0.5], ["B", "2d", 0, 0.5, 0.75], ["O", "8g", 0.1274, 0.285, 0.6389]]}}, "notes_on_the_results": {"notes": ["Through its 4 O, each Ag shares corners with 4 Ag (Ag–O–Ag 80°), 4 Ga and 4 B. Through its 4 O, Ga shares corners with 8 Ag and 4 B. Through its 4 O, B shares corners with 8 Ag and 4 Ga.", "The formation energy is relative to fcc Ag, α-Ga, α-rhombohedral B and O₂ molecules.", "No lower state came from starting with parallel or opposed spins.", "The band gap is indirect, from a point near k = (0.25, 0.66, 0) to Γ. The least direct gap lies at Γ. Here k is in the reciprocal axes of the conventional cell."]}, "run_times": {"relaxation_and_ground_state": ["The learned potential PET-MAD, first guess at the structure, which DFT may not use (8 atoms): 12 s on 4 vCPUs (Intel Xeon).", "r²SCAN single point, 5 runs (8 atoms): from 5 s (5×5×5 k-mesh, light settings) to 18 s (432 k-points) on 4 vCPUs (Intel Xeon), summing to 51 s.", "r²SCAN relaxation (8 atoms, 6×6×6 k-mesh, 6 steps): 11 s on 4 vCPUs (Intel Xeon 6975P-C).", "r²SCAN single point with band energies (8 atoms, 245 k-points, bands at 210 k-points): 5 s on 16 vCPUs (AMD EPYC).", "r²SCAN single point with band energies (8 atoms, 245 k-points, bands at 13 k-points): 8 s on 4 vCPUs (Intel Xeon 6975P-C).", "Together these used 6.8 vCPU-minutes."]}}